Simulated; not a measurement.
{"formula": "V4O7F5", "space_group": "P1", "property": "relaxed structure and formation energy", "method": {"name": "r²SCAN+U (U = 1 eV on V)", "program": "dft", "known_error": "On oxides and halides with a U in our tests, it missed measured formation enthalpies by 0.03 eV per atom and volumes by 1% on average. Its competing phases and elements may have used any of our builds. Put on one zero, their energies agreed within 0.13 meV per atom in nine of ten, but about one magnetic run in fifty ended in another state."}, "notes": ["The hull is built from a list of measured and predicted phases of these elements, in the same method. Most of those were relaxed by a learned potential and then loosely by DFT, which in a few left the potential's cell as it was.", "The energies of the metals with a U, and of O₂, F₂ and Cl₂, each have a shift that is fitted to measured formation enthalpies.", "In our tests on fluorides of Cr and Co, the method favoured the metal's higher valence by about 0.2 eV per metal atom, which bears on the energy above the hull.", "A label such as V1 counts that element's sites, in the structure's order.", "The formation energy is relative to V's fitted energy, O₂'s fitted energy and F₂'s fitted energy.", "Its gap is called direct or indirect in the zone of the magnetic cell, which is twice as large as the crystal's primitive cell and folds its bands.", "In our tests on six oxides and oxyhalides of Ti or V with one d electron, the gap in r²SCAN with a U was 0.1 to 0.7 eV too narrow in three, but about 0.8 too wide in the three whose measured gaps are only 0.1 to 0.2 eV.", "r²SCAN+U can choose the wrong magnetic order, or give one to a crystal that really has none.", "A U can give moments to a compound with one d electron that really has none, as it does the metal SrVO₃, and VO₂, whose ions really pair."], "caution": "Some of these results are doubtful; see the notes after them.", "values": {"formation_energy_eV_per_atom": -2.535, "energy_above_hull_meV_per_atom": 40, "band_gap_eV": 1.39, "gap_is_direct": false, "least_direct_gap_eV": 1.46, "density_g_per_cm3": 3.48, "volume_Å3_per_atom": 12.24, "magnetic_order": "antiferromagnetic", "kind_of_order_is_decided_in_this_method": true, "net_moment_μB_per_formula_unit": 0.0, "dimensions_of_bonding": 3, "is_polar": true, "nearest_neighbours_Å": {"V–O": 1.61, "V–F": 1.88}, "neighbours": {"V1 and V3": "4 O (2 at 1.62 to 1.63 and 2 at 2.15 to 2.16 Å, the nearest two 105° apart) and 2 F at 1.91 to 1.92 Å [VO₄F₂ octahedron, uneven bonds, angles 75 to 105°]", "V2": "3 O (1 at 1.62, 1 at 1.67 and 1 at 2.17 Å, the nearest two 103° apart) and 3 F (1 at 1.88, 1 at 1.92 and 1 at 2.03 Å) [VO₃F₃ octahedron, uneven bonds, angles 77 to 103°]", "V4": "3 O (1 at 1.61, 1 at 1.91 and 1 at 2.15 Å) and 3 F (1 at 1.93, 1 at 1.96 and 1 at 1.97 Å) [VO₃F₃ octahedron, uneven bonds, angles 81 to 101°]", "O1, O2, O3, O4, O5 and O7": "2 V (1 at 1.61 to 1.63 and 1 at 2.15 to 2.17 Å) (147 to 160° apart)", "O6": "2 V at 1.67 and 1.91 Å (156° apart)", "F1, F2, F3, F4 and F5": "2 V at 1.88 to 2.03 Å (139 to 158° apart)"}, "shortest_distances_of_other_pairs_Å": {"V–V": 3.51}, "lowest_mixture_of_other_formulas": [{"formula": "V2O3F4", "space_group": "C2/c", "share_of_atoms": 0.422, "formation_energy_eV_per_atom": -2.61, "structure_is_from": "our own calculations"}, {"formula": "V2O5", "space_group": "P4/n", "share_of_atoms": 0.328, "formation_energy_eV_per_atom": -2.296, "structure_is_from": "our own calculations"}, {"formula": "VOF2", "space_group": "Cc", "share_of_atoms": 0.25, "formation_energy_eV_per_atom": -2.88, "structure_is_from": "our own calculations"}], "energy_above_that_mixture_meV_per_atom": 40}, "structure": {"cell": {"a": 5.102, "b": 5.255, "c": 7.308, "alpha": 88.13, "beta": 89.84, "gamma": 89.44}, "sites": [["V", "1a", 0, 0, 0], ["V", "1a", 0.0431, 0.0632, 0.4907], ["V", "1a", 0.4906, 0.5094, 0.0579], ["V", "1a", 0.5643, 0.5344, 0.5609], ["O", "1a", 0.1273, 0.0307, 0.2793], ["O", "1a", 0.2579, 0.3226, 0.994], ["O", "1a", 0.4509, 0.5288, 0.278], ["O", "1a", 0.6231, 0.5319, 0.7777], ["O", "1a", 0.8256, 0.7551, 0.0652], ["O", "1a", 0.8435, 0.318, 0.4827], ["O", "1a", 0.9547, 0.0282, 0.781], ["F", "1a", 0.2466, 0.7461, 0.5709], ["F", "1a", 0.3318, 0.8268, 0.983], ["F", "1a", 0.342, 0.229, 0.576], ["F", "1a", 0.7543, 0.8327, 0.48], ["F", "1a", 0.7565, 0.2516, 0.0781]], "relaxed_in": "r²SCAN+U (U = 1 eV on V)", "before_relaxation": {"source": "a calculated one from the Materials Project", "space_group": "P1", "cell": {"a": 5.261, "b": 5.374, "c": 7.351, "alpha": 88.32, "beta": 89.94, "gamma": 89.57}, "sites": [["V", "1a", 0, 0, 0], ["V", "1a", 0.0347, 0.0667, 0.4918], ["V", "1a", 0.491, 0.5093, 0.0474], ["V", "1a", 0.5547, 0.5406, 0.5509], ["O", "1a", 0.1111, 0.0351, 0.2725], ["O", "1a", 0.2547, 0.3213, 0.9915], ["O", "1a", 0.4612, 0.5326, 0.275], ["O", "1a", 0.6083, 0.5371, 0.7761], ["O", "1a", 0.824, 0.7533, 0.0574], ["O", "1a", 0.8394, 0.3193, 0.4851], ["O", "1a", 0.9638, 0.0307, 0.7737], ["F", "1a", 0.2437, 0.7536, 0.5605], ["F", "1a", 0.3278, 0.8271, 0.9832], ["F", "1a", 0.3328, 0.2383, 0.568], ["F", "1a", 0.7473, 0.84, 0.4795], ["F", "1a", 0.7511, 0.2499, 0.0687]]}}, "notes_on_the_results": {"notes": ["DFT reaches this structure both by itself and after a learned potential has taken the relaxation's first steps. No distortion of lower symmetry was looked for, except any that an order of spins or orbitals brings, so the crystal may be unstable against one.", "Through their 4 O and 2 F, V1 and V3 each share corners with 6 V (V–F/O–V 139 to 160°). Through their 3 O and 3 F, V2 and V4 each share corners with 6 V (V–O/F–V 147 to 160°).", "The strongest bonds, judged by their lengths, form a three-dimensional network, which would be layers without the V–O bonds of 2.15 Å or more.", "Another structure of this formula, one from the Materials Project in space group P1 too but with its atoms arranged differently, lies 29 meV per atom below the crystal. That structure has a formation energy of −2.564 eV per atom and 12.3 Å³ per atom, and is listed with 16 atoms in its primitive cell. On its own mesh of k-points, that structure's gap is 0.8 eV in r²SCAN+U (a full calculation may find another magnetic order, and a gap that differs by about 1 eV).", "The V₂O₅ in the mixture lies 11 meV per atom below a measured form, which is in space group Pmmn (COD 2020756).", "Occupations of the d shells' natural orbitals, out of 1 for each spin, with U = 1 eV on V: V1, 0.39, 0.35, 0.31, 0.28, 0.25 in both spins; V2, majority 0.39, 0.37, 0.34, 0.29, 0.27 and minority 0.37, 0.33, 0.28, 0.26, 0.21; V3, 0.39, 0.35, 0.31, 0.28, 0.25 in both spins; V4, majority 0.93, 0.36, 0.30, 0.29, 0.20 and minority 0.31, 0.23, 0.22, 0.20, 0.08.", "The electrons with a U may settle in several states, and this is the lowest that a search found in this cell."]}, "run_times": {"relaxation_and_ground_state": ["The learned potential PET-OMat, first guess at the structure, which DFT may not use (16 atoms): 14 s on 4 vCPUs (AMD EPYC).", "r²SCAN+U single point, 16 runs: from 11 s (16 atoms, 48 k-points, spin-polarised) to 72 s (32 atoms, 96 k-points, spin-polarised) on 16 vCPUs (Intel Xeon), summing to 6.7 min.", "r²SCAN+U single point, 3 runs (16 atoms, light settings): from 8 s (36 k-points) to 37 s (36 k-points, spin-polarised) on 4 vCPUs (Intel Xeon), summing to 79 s.", "r²SCAN+U search for the lowest filling of the orbitals, 3 runs (spin-polarised, light settings): from 16 s (16 atoms, 18 k-points) to 72 s (32 atoms, 8 k-points) on 4 vCPUs, summing to 2.2 min.", "r²SCAN+U relaxation, 4 runs (16 atoms): from 18 s (60 k-points, 7 steps) to 42 s (48 k-points, spin-polarised, 9 steps) on 16 vCPUs (Intel Xeon), summing to 1.9 min.", "r²SCAN+U single point with band energies, 2 runs (32 atoms, 96 k-points, spin-polarised): 95 s (bands at 21 k-points) and 2.0 min (bands at 69 k-points) on 16 vCPUs (Intel Xeon).", "Together these used 3.5 vCPU-hours."]}}